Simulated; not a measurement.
{"material": "amorphous SiO₂/largely crystalline HfO₂ with an oxide layer of 75% Tc and 25% Zr", "family": "dipole layers between amorphous silica and largely crystalline hafnia", "design": {"dopant": "Tc", "codopant": "Zr", "share": 25}, "added_cations_1e14_per_cm2": {"Tc": 5.44, "Zr": 1.81}, "method": "Learned potentials made this structure. NEP89 quenched the two films, and PET-MAD relaxed them, and then, with every mass set to 25 u, melted the middle of the stack at 5000 K, held it at 3200 K for 4.5 ps, cooled it to 1400 K in 9 ps and then to 100 K, and relaxed it. r²SCAN at 500 eV (PAW, Γ point, dipole correction) then relaxed it for up to 12 steps, towards 0.12 eV/Å. Atoms tagged 0 stayed where the potentials put them, and those tagged 2 moved as one body. The undoped stacks' and crystalline oxides' values were calculated beforehand in the DFT code, with the same PAW files. A threshold shift is the vacuum step of a blank, which is the same stack with a layer of HfO₂, less this stack's. In trials with Tc alone, no chain of bonds joined the silica to the hafnia in 8 of 11 cells. The shift of such a cell is that of two separate faces with the oxide between them, and not of a bonded gate stack.", "check_against_measurements": "This method missed its check: for six elements, differences between mean shifts were 0.32 V off, where 0.25 was allowed and predicting no change gives 0.44. That supports a large change's direction, and not its size. The other quantities are unchecked. No measured shift was compared for Tc. No measured shift was compared for Zr.", "limits": "There is no silicon channel, gate metal or fixed charge, and the layer was put at the interface by hand. The potentials have no explicit long-range electrostatics. PET-MAD's energies favour large dipoles more than r²SCAN's do, so it probably exaggerates differences between layers. The slab's free faces can set its gap. The melt's height is fixed by an assumed volume for each oxide, which the added thickness mostly repeats.", "note": "This is one small glass. Its step scatters from glass to glass by 0.6 to 1.2 V, depending on the layer, so only the mean of many is a prediction. A state's shares are as the DFT code divides it among the atoms, and another division would give other shares.", "zero_of_the_shifts": "The blank only adds HfO₂ to HfO₂, which should shift nothing, yet its vacuum step lies 0.26 ± 0.05 V from that of the stack with no layer, for an unknown cause. So the zero of these shifts is unsure by about that much, and those from the blank were mostly more negative than the measured ones. This layer's mean shift is negative from the blank and positive from the stack with no layer, so the calculation doesn't show which way it moves a threshold.", "r2SCAN": {"vacuum_step_hafnia_less_silica_eV": -1.683, "slab_gap_eV": 1.015, "highest_filled_state_shares": {"Si": 0.0, "O": 0.95, "Hf": 0.04, "Tc": 0.01, "Zr": 0.0}, "lowest_empty_state_shares": {"Si": 0.0, "O": 0.46, "Hf": 0.03, "Tc": 0.5, "Zr": 0.01}, "threshold_shift_V": -0.234, "largest_force_left_eV_per_angstrom": 0.352, "dopants": {"Tc": {"effective_coordination_number": 4.23, "oxygen_bond_angstrom": 1.752, "share_of_its_oxygens_on_Si": 0.11, "share_of_its_oxygens_on_Hf": 0.39}, "Zr": {"effective_coordination_number": 5.28, "oxygen_bond_angstrom": 2.079, "share_of_its_oxygens_on_Si": 0.25, "share_of_its_oxygens_on_Hf": 0.5}}, "Si_O_Si_bridges": 45, "oxygens_on_one_Si": 6, "O_O_bonds": 0}, "structure_from_the_learned_potentials": {"cell_angstrom": [10.5, 10.5, 31.0], "elements": "Si Si O O Si O Si O O O O O Si O O O Si O O O O Si O O Si O O O O O Si O O O O O O Si O O Si O O O Si O O O O O O Si O Si O O O Si O Si Si O Si Si Si Si Si O Si O Si O O O O Hf O Hf O O Hf O O Hf Hf Hf O Hf Hf O Hf O O O O O O O O Hf Hf O O O Hf Hf O Hf O O O O O Hf O O Hf Hf O O O Hf O O O O O Hf O O O Hf Hf O O O O Hf Hf Hf O O O O O Tc O O O O O O Tc O Tc O Tc O O O Zr O O O O O Tc O O Tc Zr O O O O O O", "tags": "111011001010100101001111001110011000111011100111001000000111101000000110222122221111121121111222212122212212221121122211112111211122212211212121111111111111111111111111111111111", "positions_angstrom": [[0.663, 8.156, 10.281], [9.687, 4.407, 10.976], [9.73, 7.804, 9.584], [8.092, 8.083, 7.483], [0.189, 2.778, 8.826], [8.091, 4.274, 10.639], [3.524, 4.917, 7.508], [3.116, 3.634, 6.564], [4.008, 8.891, 10.413], [4.098, 6.416, 5.016], [4.27, 3.08, 11.123], [0.769, 2.7, 5.587], [3.058, 9.89, 9.525], [2.774, 8.664, 5.986], [2.64, 6.227, 7.149], [7.633, 1.364, 9.422], [5.498, 5.743, 5.649], [10.36, 1.659, 9.962], [1.29, 6.825, 5.061], [4.812, 10.078, 5.58], [5.712, 8.375, 12.345], [4.237, 4.516, 10.394], [0.134, 4.194, 9.662], [3.248, 0.823, 10.274], [6.309, 0.128, 5.775], [5.06, 5.32, 7.155], [6.299, 6.213, 18.792], [3.556, 5.45, 11.511], [3.336, 4.537, 9.052], [6.863, 2.955, 7.218], [2.055, 2.389, 6.544], [5.161, 2.015, 8.944], [3.073, 7.707, 12.595], [10.346, 6.828, 7.402], [1.585, 2.335, 8.102], [8.13, 5.674, 8.496], [0.612, 0.834, 12.449], [7.377, 0.601, 10.846], [5.822, 0.92, 11.254], [6.619, 6.899, 5.593], [10.059, 1.675, 11.588], [1.526, 9.334, 9.521], [7.159, 6.884, 10.631], [3.594, 10.123, 8.016], [2.75, 7.057, 5.756], [1.663, 6.864, 10.417], [5.719, 4.939, 9.879], [7.526, 9.483, 10.815], [6.418, 1.572, 5.015], [9.166, 7.465, 5.161], [8.537, 1.135, 11.832], [3.431, 10.082, 6.409], [10.021, 4.987, 5.65], [7.791, 7.989, 5.875], [2.642, 0.963, 6.045], [6.151, 4.342, 5.041], [6.517, 0.387, 7.36], [2.347, 6.454, 11.84], [0.405, 8.596, 11.825], [4.168, 8.824, 12.053], [4.614, 1.671, 10.442], [9.66, 3.036, 7.571], [7.241, 5.442, 9.896], [9.029, 7.041, 8.322], [10.364, 6.546, 5.791], [6.956, 3.012, 5.585], [6.589, 1.735, 8.245], [8.534, 3.008, 5.188], [9.867, 3.431, 5.996], [10.085, 3.254, 12.034], [7.178, 8.139, 11.647], [7.341, 9.453, 5.322], [6.053, 7.45, 25.978], [8.445, 9.199, 23.971], [3.245, 0.449, 25.926], [0.568, 9.678, 16.993], [5.724, 2.2, 24.167], [9.862, 0.446, 24.456], [6.052, 0.45, 25.979], [3.196, 9.201, 23.969], [0.414, 0.466, 20.652], [4.179, 7.655, 19.129], [9.482, 1.989, 20.105], [8.355, 2.084, 21.934], [7.85, 9.552, 18.603], [7.196, 9.199, 25.556], [0.24, 5.706, 21.11], [5.706, 0.515, 20.618], [4.611, 7.45, 24.452], [0.705, 7.963, 18.14], [8.126, 8.984, 21.828], [0.906, 0.578, 18.318], [9.322, 9.596, 20.13], [5.724, 5.699, 24.166], [3.195, 2.201, 23.969], [0.803, 0.446, 25.982], [3.195, 5.703, 23.97], [9.146, 9.844, 17.16], [8.493, 3.951, 25.93], [2.262, 5.648, 21.74], [1.948, 5.697, 25.557], [6.052, 3.951, 25.98], [0.473, 9.198, 24.169], [3.459, 10.07, 12.806], [7.198, 5.699, 25.557], [1.948, 2.197, 25.557], [8.329, 6.001, 16.878], [7.197, 2.199, 25.557], [0.803, 3.948, 25.985], [3.243, 3.949, 25.925], [4.57, 3.526, 22.282], [2.963, 6.597, 16.926], [8.445, 2.201, 23.972], [0.239, 7.599, 20.336], [9.678, 7.658, 22.331], [3.245, 7.45, 25.928], [9.86, 7.447, 24.457], [4.612, 3.951, 24.452], [1.787, 0.438, 22.233], [9.179, 3.882, 22.304], [6.684, 2.522, 20.874], [8.697, 5.805, 21.659], [0.473, 5.698, 24.17], [9.727, 5.935, 11.518], [1.829, 1.837, 20.15], [4.451, 7.793, 22.208], [0.472, 2.198, 24.172], [2.912, 0.738, 18.821], [4.412, 0.441, 22.364], [1.788, 7.592, 22.032], [0.804, 7.447, 25.982], [1.949, 9.196, 25.556], [9.86, 3.947, 24.458], [2.739, 9.316, 17.67], [8.494, 7.45, 25.931], [8.494, 0.448, 25.929], [1.888, 3.775, 22.129], [2.964, 9.266, 21.853], [4.612, 0.451, 24.454], [2.952, 2.131, 21.883], [5.723, 9.2, 24.166], [9.677, 0.54, 22.303], [8.445, 5.702, 23.972], [0.583, 3.834, 18.445], [6.773, 0.6, 18.879], [5.365, 3.866, 20.61], [7.142, 7.27, 22.199], [1.497, 9.319, 20.299], [4.284, 2.052, 20.208], [3.956, 10.026, 20.06], [8.79, 2.811, 17.395], [5.708, 6.058, 16.039], [9.538, 3.301, 18.806], [5.623, 0.173, 15.637], [2.688, 7.559, 18.25], [7.172, 0.319, 22.02], [4.897, 1.681, 15.843], [4.008, 2.059, 14.468], [1.272, 10.118, 15.19], [0.17, 8.011, 14.206], [5.651, 7.013, 20.823], [6.079, 2.857, 16.076], [4.123, 5.489, 20.803], [8.341, 7.774, 12.766], [1.973, 6.529, 19.588], [6.808, 8.38, 17.241], [6.794, 6.614, 17.189], [8.647, 4.562, 19.525], [6.562, 8.933, 20.316], [9.945, 6.819, 13.179], [1.494, 9.775, 13.275], [9.334, 5.69, 14.22], [5.239, 3.97, 18.964], [1.212, 6.015, 12.926], [8.762, 7.148, 20.058], [6.656, 5.102, 21.149], [3.779, 1.625, 17.295]]}, "structure_after_r2SCAN": {"cell_angstrom": [10.5, 10.5, 31.0], "elements": "Si Si O O Si O Si O O O O O Si O O O Si O O O O Si O O Si O O O O O Si O O O O O O Si O O Si O O O Si O O O O O O Si O Si O O O Si O Si Si O Si Si Si Si Si O Si O Si O O O O Hf O Hf O O Hf O O Hf Hf Hf O Hf Hf O Hf O O O O O O O O Hf Hf O O O Hf Hf O Hf O O O O O Hf O O Hf Hf O O O Hf O O O O O Hf O O O Hf Hf O O O O Hf Hf Hf O O O O O Tc O O O O O O Tc O Tc O Tc O O O Zr O O O O O Tc O O Tc Zr O O O O O O", "tags": "111011001010100101001111001110011000111011100111001000000111101000000110222122221111121121111222212122212212221121122211112111211122212211212121111111111111111111111111111111111", "positions_angstrom": [[0.687, 8.14, 10.248], [9.719, 4.421, 10.995], [9.748, 7.804, 9.573], [8.092, 8.083, 7.483], [0.192, 2.793, 8.82], [8.124, 4.286, 10.656], [3.524, 4.917, 7.508], [3.116, 3.634, 6.564], [4.092, 8.918, 10.364], [4.098, 6.416, 5.016], [4.272, 3.096, 11.123], [0.769, 2.7, 5.587], [3.088, 9.903, 9.521], [2.774, 8.664, 5.986], [2.64, 6.227, 7.149], [7.645, 1.379, 9.414], [5.498, 5.743, 5.649], [10.354, 1.668, 9.944], [1.29, 6.825, 5.061], [4.812, 10.078, 5.58], [5.775, 8.38, 12.336], [4.264, 4.535, 10.396], [0.152, 4.203, 9.667], [3.261, 0.833, 10.273], [6.309, 0.128, 5.775], [5.06, 5.32, 7.155], [6.93, 6.895, 18.608], [3.615, 5.497, 11.517], [3.354, 4.557, 9.062], [6.863, 2.955, 7.218], [2.055, 2.389, 6.544], [5.166, 2.028, 8.947], [3.1, 7.805, 12.517], [10.346, 6.828, 7.402], [1.585, 2.335, 8.102], [8.13, 5.674, 8.496], [0.658, 0.82, 12.374], [7.401, 0.621, 10.836], [5.844, 0.937, 11.244], [6.619, 6.899, 5.593], [10.078, 1.684, 11.567], [1.56, 9.34, 9.547], [7.215, 6.894, 10.637], [3.594, 10.123, 8.016], [2.75, 7.057, 5.756], [1.704, 6.864, 10.383], [5.748, 4.948, 9.902], [7.556, 9.504, 10.796], [6.418, 1.572, 5.015], [9.166, 7.465, 5.161], [8.558, 1.15, 11.827], [3.431, 10.082, 6.409], [10.021, 4.987, 5.65], [7.791, 7.989, 5.875], [2.642, 0.963, 6.045], [6.151, 4.342, 5.041], [6.517, 0.387, 7.36], [2.4, 6.5, 11.81], [0.417, 8.558, 11.791], [4.263, 8.87, 11.997], [4.626, 1.687, 10.444], [9.66, 3.036, 7.571], [7.271, 5.444, 9.908], [9.029, 7.041, 8.322], [10.364, 6.546, 5.791], [6.956, 3.012, 5.585], [6.589, 1.735, 8.245], [8.534, 3.008, 5.188], [9.867, 3.431, 5.996], [10.118, 3.252, 12.037], [7.243, 8.158, 11.633], [7.341, 9.453, 5.322], [6.662, 8.126, 25.792], [9.055, 9.874, 23.785], [3.855, 1.125, 25.74], [1.015, 10.119, 16.859], [6.333, 2.875, 23.981], [10.472, 1.121, 24.27], [6.662, 1.126, 25.793], [3.805, 9.876, 23.783], [1.023, 1.084, 20.439], [4.79, 8.285, 18.957], [10.148, 2.648, 19.925], [8.992, 2.762, 21.743], [8.368, 10.238, 18.448], [7.806, 9.874, 25.37], [0.851, 6.367, 21.009], [6.322, 1.251, 20.452], [5.22, 8.125, 24.266], [1.266, 8.446, 18.012], [8.742, 9.699, 21.682], [1.423, 1.129, 18.065], [9.913, 10.223, 19.946], [6.333, 6.374, 23.98], [3.804, 2.876, 23.783], [1.413, 1.122, 25.796], [3.804, 6.378, 23.784], [9.612, 10.304, 16.963], [9.103, 4.626, 25.744], [2.862, 6.328, 21.636], [2.558, 6.372, 25.371], [6.662, 4.626, 25.794], [1.083, 9.874, 23.983], [3.593, 10.136, 12.739], [7.807, 6.374, 25.371], [2.558, 2.873, 25.37], [8.913, 7.107, 16.646], [7.807, 2.874, 25.371], [1.412, 4.623, 25.798], [3.853, 4.625, 25.739], [5.151, 4.225, 22.128], [3.556, 7.115, 16.831], [9.054, 2.876, 23.786], [0.837, 8.217, 20.158], [10.278, 8.351, 22.144], [3.854, 8.125, 25.742], [10.47, 8.123, 24.271], [5.221, 4.626, 24.266], [2.373, 1.088, 22.026], [9.783, 4.552, 22.115], [7.31, 3.261, 20.733], [9.321, 6.476, 21.505], [1.082, 6.373, 23.984], [9.777, 5.937, 11.549], [2.536, 2.362, 19.89], [5.081, 8.494, 21.986], [1.082, 2.873, 23.986], [3.435, 1.194, 18.492], [5.005, 1.124, 22.17], [2.401, 8.279, 21.871], [1.414, 8.123, 25.795], [2.559, 9.872, 25.37], [10.47, 4.622, 24.272], [3.278, 9.833, 17.431], [9.103, 8.125, 25.745], [9.104, 1.124, 25.743], [2.494, 4.426, 21.895], [3.58, 9.937, 21.656], [5.222, 1.126, 24.268], [3.541, 2.78, 21.691], [6.332, 9.876, 23.98], [10.277, 1.175, 22.106], [9.054, 6.377, 23.786], [1.299, 4.516, 18.348], [7.417, 1.355, 18.74], [5.928, 4.577, 20.467], [7.755, 7.942, 22.006], [2.148, 9.948, 20.048], [4.982, 2.864, 20.11], [4.587, 10.752, 19.847], [9.655, 3.357, 17.128], [6.298, 6.803, 15.822], [10.249, 3.93, 18.58], [6.752, 1.243, 15.548], [3.278, 8.118, 18.123], [7.774, 1.022, 21.848], [5.794, 2.585, 15.903], [5.051, 3.107, 14.488], [1.611, 10.286, 15.012], [0.285, 8.129, 14.178], [6.302, 7.728, 20.625], [6.769, 3.832, 16.501], [4.772, 6.163, 20.69], [8.411, 7.829, 12.761], [2.614, 7.107, 19.49], [7.09, 9.18, 17.174], [7.307, 7.434, 17.003], [9.25, 5.154, 19.201], [7.174, 9.635, 20.156], [10.038, 6.926, 13.163], [1.624, 9.786, 13.138], [9.448, 5.81, 14.229], [5.728, 4.752, 18.817], [1.29, 6.096, 12.926], [9.388, 7.712, 19.867], [7.287, 5.729, 20.931], [4.493, 2.142, 17.136]]}, "run_times": ["melt and quench of 2 cells with the learned potential PET-MAD, 64 runs (177 atoms): 2,389 to 5,946 s each on 4 vCPUs (AMD EPYC, Intel Xeon).", "r²SCAN relaxation, 128 runs (177 atoms): 175 to 1,146 s each on 16 vCPUs (AMD EPYC, Intel Xeon).", "HSE06 single point, 2 runs (177 atoms): 829 to 1,433 s each on 16 vCPUs (AMD EPYC, Intel Xeon)."]}